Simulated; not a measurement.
{"formula": "Ag2S", "space_group": "Cmcm", "property": "lattice thermal conductivity", "of": {"temperature_K": 600}, "method": {"name": "the phonons' Boltzmann equation with three-phonon, four-phonon and isotope scattering, and wave-like tunnelling between branches, on forces from r²SCAN", "program": "The DFT code, phono3py 4.13 and FourPhonon 1.3, with our own scripts for the force constants", "known_error": "In our tests near 300 K, some in PBEsol, crystals that were too anharmonic for this method or had imaginary modes came out at 0.3 to 4 times the measured value."}, "notes": ["An element's sites are numbered in the order in which the structure lists them.", "Wavevectors q are in the reciprocal axes of the conventional cell.", "The remaining notes are on the crystal's structure and ground state.", "r²SCAN puts Cu's and Ag's filled d levels too high, so such a compound's gap is typically 0.6 to 1.1 eV too narrow, and can close."], "caution": "Some of these results are doubtful; see the notes after them.", "structure": {"cell": {"a": 4.759, "b": 6.964, "c": 7.379}, "sites": [["Ag", "4a", 0, 0, 0], ["Ag", "4c", 0, 0.3872, 0.25], ["S", "4c", 0, 0.7751, 0.25]], "relaxed_in": "r²SCAN", "starting_structure": "a measured one from the Crystallography Open Database"}, "values": {"conductivity_W_per_m_K": null}, "ground_state": {"method": "r²SCAN", "program": "dft", "energy_above_hull_meV_per_atom": 0, "magnetic_order": "none"}, "notes_on_the_results": {"notes": ["The conductivity isn't settled, since in displacements as large as thermal motion's at 600 K the cubic forces are 41.5% of the harmonic ones, and we trust force constants of the lattice at rest only up to 30%. The fitted force constants give no imaginary phonon.", "Its phonons' widths are on average 71.2% of their frequencies, counting none as over 100%, where we trust this perturbation theory only up to 8%. Without four-phonon scattering, whose calculated rates are unsure once they are so high, the mean width would be 33.2%. The solution itself came to 0.32 W/(m K), as a mean over directions. That and the figures below may be far off, and count as no values. In our tests, crystals that were too anharmonic mostly came out at 0.4 to 0.9 times their measured conductivities, but CuI at 4 times. The force constants were fitted to the forces in 156 randomly displaced supercells, with Born charges found by perturbation theory with r²SCAN.", "By direction, the solution came to 0.30 W/(m K) along a, 0.32 along b and 0.33 along c.", "The heat capacity is 2.01 MJ/(m³ K). In displacements as large as classical thermal motion's, the cubic forces are 42% of the harmonic ones. The strongest bonds set that figure, which says little of a loosely held atom. Over all the modes, most of which carry little heat, the phonons' widths are on average 71.2% of their frequencies, and would be 33.2% without four-phonon scattering. Four-phonon collisions make 66% of the scattering of those that carry the heat.", "Half of the heat is carried by phonons below 94 cm⁻¹, and nine tenths below 253, in a spectrum that reaches 311 and whose widest gap runs from 131 to 220. Half is carried by free paths of over 0.17 nm, in modes that hold 6.9% of the heat capacity. Half is carried by phonons that are faster than 1.7 km/s, and half by those that live longer than 0.09 ps. These medians follow whichever modes still carry the heat, so more scattering can raise them.", "By frequency, in steps of 50 cm⁻¹ from zero, the shares of the heat are 20, 33, 25, 0, 10 and 11%, with 1% above 300. By branch, counted from the lowest at each wavevector, the first 6 carry 5, 6, 5, 1, 1 and 1%, and the other 12 together 81%.", "These are the 8 modes with the largest shares of the heat on this mesh of 2,106 wavevectors, each with its number of equivalent wavevectors, its frequency, speed and lifetime, and their joint share: branch 3 at q = (1/13, 1/9, 0), ×4, 26 cm⁻¹, 3.4 km/s, 0.42 ps, 0.9%; branch 2 at q = (0, 1/9, 0), ×2, 6 cm⁻¹, 1.1 km/s, 6.5 ps, 0.8%; branch 3 at q = (1/13, 0, 1/9), ×4, 24 cm⁻¹, 3.5 km/s, 0.33 ps, 0.7%; branch 2 at q = (0, 1/9, 1/9), ×4, 8 cm⁻¹, 1.2 km/s, 2.5 ps, 0.7%; branch 3 at q = (1/13, 1/9, 1/9), ×8, 27 cm⁻¹, 3.1 km/s, 0.20 ps, 0.6%; branch 3 at q = (0, 0, 1/9), ×2, 11 cm⁻¹, 2.0 km/s, 1.5 ps, 0.6%; branch 3 at q = (1/13, 0, 0), ×2, 22 cm⁻¹, 3.8 km/s, 0.28 ps, 0.4%; branch 2 at q = (1/13, 0, 0), ×2, 6 cm⁻¹, 1.1 km/s, 3.3 ps, 0.4%. The modes nearest Γ also stand for the longer waves that the mesh misses, so their shares, and those of the lowest frequencies, depend on the mesh. The four-phonon rates are sampled at random, so the lifetime and share of a mode that is scattered mostly that way can be far off.", "It would be 46% higher without four-phonon scattering, the same with one isotope of each element, and the same by relaxation times, which treat every collision as resisting the flow. Tunnelling between modes gives 82% of it, or 0.26 W/(m K), which is left out of the shares of the heat above. In grains of 100 nm, whose walls scatter every phonon, it is 0.32 W/(m K), or 100% as much. Of the heat in those grains, tunnelling aside, half is carried below 94 cm⁻¹ and nine tenths below 253, and the lowest three branches carry 16%. With the bulk crystal's tunnelling, the conductivity within such a grain is 0.30 W/(m K) along a, 0.32 along b and 0.33 along c. Tunnelling isn't calculated again for the mean values without four-phonon scattering, with one isotope of each element and in grains, but is held at 0.26 W/(m K).", "By the fitted force constants, the lowest optical mode at Γ is 33 cm⁻¹, with 100% of its kinetic energy on Ag (73% on Ag1 and 27% on Ag2); and the lowest mode of the waves that double the cell, at q = (0, 0, 1/2), is 22 cm⁻¹, moving the atoms mostly along b, with 86% of its kinetic energy on Ag (50% on Ag2 and 37% on Ag1) and 14% on S. Under 40 cm⁻¹ the fit can be off by tens of cm⁻¹, and can hide a weak instability.", "At 600 K its phonons are strongly damped. Heat then also shifts their frequencies, which is left out, and can change the value by a third or more.", "A separate calculation of its harmonic spectrum, by frozen waves, found no imaginary mode at its own wavevectors.", "The remaining notes are on the crystal's structure and ground state.", "Its volume ends 8% larger than in the measured structure from which it began, which is beyond the usual error.", "The crystal's relaxation began in space group P2_1/c with 12 atoms in the primitive cell, and ended within 0.03 Å of the higher symmetry of space group Cmcm.", "Only estimates put some other structures of this formula higher, so one may still be lower. They rest partly on a stored DFT result in the DFT code's r²SCAN+rVV10, shifted by a fit to the scale of the DFT code's r²SCAN, and partly on a structure that a learned potential relaxed, and DFT didn't."]}, "run_times": {"this_property": ["Drawing of randomly displaced supercells: 2 s on 4 vCPUs (AMD EPYC).", "r²SCAN single point, 152 runs: from 9 s (18 atoms, 12 k-points) to 38 s (30 atoms, 12 k-points) on 4 vCPUs (AMD EPYC), summing to 50 min.", "r²SCAN single point, 8 runs (30 atoms): from 10 s (16 k-points) to 22 s (3×3×3 k-mesh) on 16 vCPUs (AMD EPYC), summing to 1.9 min.", "r²SCAN DFPT permittivity and Born charges with their ground state (6 atoms, 144 k-points, 600-point k-mesh for the density and further k-points of its own for the field's response): 32 s on 16 vCPUs (AMD EPYC).", "phono3py and FourPhonon, phonon Boltzmann transport with three-phonon scattering and randomly sampled four-phonon processes, after a fit of force constants to given forces (6 atoms, 2,106 three-phonon q-points): 5.6 min on 16 vCPUs (AMD EPYC).", "Together these used 5.5 vCPU-hours."]}}